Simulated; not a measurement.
{"formula": "HfGeBr6", "space_group": "C2/m", "property": "one free layer's structure and bands, and the energy to peel it off the crystal", "method": {"name": "r²SCAN+rVV10, with HSE06 for the gap that is marked so", "program": "dft", "known_error": "In our tests its exfoliation energies lay within the wide scatter of measurements for three crystals and 35% under the one measurement for a fourth, the gaps of 11 monolayers were on average a fifth narrower than tunnelling spectra give on a substrate (which itself narrows them), and the ionisation energies of three dichalcogenides were within 0.15 eV of the usual values on a substrate, so that with the narrow gaps their affinities came out 0.4 to 0.6 eV too large, while wide-gap BN's ionisation energy was 1.5 eV too small. Those tests were all without HSE06."}, "notes": ["Here k is in the reciprocal vectors of the layer's cell.", "The layer's other figures leave out spin–orbit coupling.", "The shortest contact between the crystal's layers is Br–Br.", "The layer was relaxed with about 14 Å of vacuum between its images, keeping its symmetry, and wasn't tested for distortions or unstable vibrations. Its cell is converged to about 0.3% by its stress, with any steps made between relaxations in fixed cells.", "The space group and the ground state are the bulk crystal's, as are the sizes of the errors in the later notes, though their warnings about the method hold for the layer too.", "The remaining notes are on the crystal's structure and ground state.", "The gap of a halide in r²SCAN+rVV10 is typically 25 to 35% too narrow, by our tests."], "caution": "Some of these results are doubtful; see the notes after them.", "structure": {"free_layer": {"layer_group_in_its_standard_setting": "cmmm", "cell": {"a": 6.664, "b": 6.664, "gamma": 107.93}, "columns": ["element", "x", "y", "height_Å"], "atoms": [["Hf", 0.0, 0.0, 0.0], ["Ge", 0.5, 0.5, 0.0], ["Br", 0.2369, 0.2369, -1.845], ["Br", 0.7631, 0.7631, -1.845], ["Br", 0.2406, 0.7594, 0.0], ["Br", 0.7594, 0.2406, 0.0], ["Br", 0.2369, 0.2369, 1.845], ["Br", 0.7631, 0.7631, 1.845]], "relaxed_in": "r²SCAN+rVV10"}, "bulk_crystal": {"cell": {"a": 6.68, "b": 11.508, "c": 6.654, "beta": 108.04}, "sites": [["Hf", "2a", 0, 0, 0], ["Ge", "2d", 0, 0.5, 0.5], ["Br", "4i", 0.2443, 0, 0.7636], ["Br", "8j", 0.2342, 0.1602, 0.2403]], "relaxed_in": "r²SCAN+rVV10", "starting_structure": "a calculated one from the Alexandria database"}}, "values": {"exfoliation_energy_meV_per_Å2": 13.5, "exfoliation_energy_meV_per_atom": 71, "layer_band_gap_eV": 2.7, "layer_gap_is_direct": true, "layer_valence_top_at": "k = (0.5, 0)", "layer_conduction_bottom_at": "k = (0.5, 0)", "layer_band_gap_hse06_eV": 3.27, "layer_band_gap_with_spin_orbit_eV": 2.62, "layer_ionisation_energy_eV": 6.61, "layer_electron_affinity_eV": 3.92, "layer_magnetic_order": "none", "layer_thickness_between_outermost_nuclei_Å": 3.69, "layer_strain_when_freed_percent": {"least": -0.2, "greatest": 0.2}, "layer_spacing_in_the_crystal_Å": 5.75, "shortest_contact_between_layers_Å": 3.87}, "ground_state": {"method": "r²SCAN+rVV10", "program": "dft", "energy_above_hull_meV_per_atom": 52, "magnetic_order": "none"}, "notes_on_the_results": {"notes": ["Where the edges lie is less sure than the gap, since other valleys may come close.", "In HSE06, by the DFT code, at the same positions and without spin–orbit coupling, the layer's gap is 3.27 eV, direct or nearly so. The crystal's gap in HSE06 is 3.12 eV.", "In the DFT code's r²SCAN+rVV10, the layer's gap is 2.62 eV with spin–orbit coupling and 2.70 eV without.", "The remaining notes are on the crystal's structure and ground state.", "The crystal lies 52 meV per atom above another structure of this formula, one from our own calculations in space group R3."]}, "run_times": {"this_property": ["r²SCAN+rVV10 single point, 8 runs (8 atoms): from 10 s (8 k-points, cell with vacuum) to 25 s (16 k-points, cell with vacuum) on 4 vCPUs (Intel Xeon), summing to 2.4 min.", "r²SCAN+rVV10 relaxation in a fixed cell, 5 runs (8 atoms, 16 k-points, cell with vacuum): from 8 s to 20 s (both of those: 4 steps) on 16 vCPUs (Intel Xeon), summing to 64 s.", "r²SCAN+rVV10 single point with band energies, 4 runs (8 atoms, 16 k-points, cell with vacuum): from 8 s (bands at 34 k-points) to 22 s (bands at 47 k-points) on 16 vCPUs (Intel Xeon), summing to 56 s.", "r²SCAN+rVV10 single point with band energies, 2 runs (8 atoms, 16 k-points, bands at 15 k-points, cell with vacuum): 30 to 39 s each on 4 vCPUs (Intel Xeon).", "HSE06 single point with band energies (8 atoms, 16 k-points, bands at 4 k-points, cell with vacuum): 27 s on 32 vCPUs (Intel Xeon).", "HSE06 single point with band energies (8 atoms, 36 k-points, bands at 6 k-points): 15 s on 16 vCPUs (Intel Xeon).", "r²SCAN+rVV10+SOC single point with band energies (8 atoms, 8 k-points, bands at 9 k-points, cell with vacuum): 15 s on 16 vCPUs (Intel Xeon).", "Together these used 69 vCPU-minutes."]}}